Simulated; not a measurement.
{"formula": "La2SiO4Se", "space_group": "Pbcm", "property": "vacancy", "of": {"defect": "O vacancy", "site": ["O", "8e", 0.2341, 0.5789, 0.0325], "charge": 0}, "method": {"name": "r²SCAN supercell, relaxed in a fixed cell", "program": "dft", "known_error": "In 25 pure metals the vacancy's energy was 0.3 eV from the measured one on average and up to 1.1 eV off, and O's in twelve oxides 0.8 eV and up to 1.9; no alloy or metallic compound was checked, and of magnetic compounds only two oxides, whose O vacancies were 0.3 and 0.9 eV too high."}, "notes": ["It is in a supercell of 128 atoms that repeats every 13.4 Å.", "In the compound the chemical potential of O is at most its element's, and wherever it is lower, the vacancy costs less by as much.", "Only the neutral defect was calculated, though in a crystal with a gap a charged one may cost less.", "An element's sites are numbered in the order in which the structure lists them.", "The remaining notes are on the crystal's structure and ground state.", "The gap in r²SCAN is typically 20 to 30% too narrow, by our tests."], "values": {"formation_energy_with_its_atom_put_in_its_element_eV": 5.95, "the_same_with_no_atom_moved_eV": 6.21, "element_as": "O₂ molecules", "change_of_net_moment_muB": 0.0}, "structure": {"cell": {"a": 6.303, "b": 7.346, "c": 11.221}, "sites": [["La", "4c", 0.1067, 0.25, 0], ["La", "4d", 0.3754, 0.5381, 0.25], ["Si", "4c", 0.6114, 0.25, 0], ["O", "8e", 0.2341, 0.5789, 0.0325], ["O", "8e", 0.4529, 0.2313, 0.6154], ["Se", "4d", 0.0803, 0.8989, 0.25]], "relaxed_in": "r²SCAN", "starting_structure": "a calculated one from the Materials Project"}, "ground_state": {"method": "r²SCAN", "program": "dft", "energy_above_hull_meV_per_atom": 0, "magnetic_order": "none"}, "notes_on_the_results": {"notes": ["Of the sites that DFT relaxed, the cheapest is O1.", "Relaxing moves the nearest atom, Si, by 0.15 Å inwards.", "The crystal's gap in r²SCAN is 2.89 eV, and the vacancy leaves no level deep in it, and no free electrons or holes. Its filled levels lie in the valence band or near it, so any electrons that it frees lie that low, which doesn't rule out a deep donor.", "A learned potential (PET-OMat) gave DFT its first guesses, and found no other low minimum by pushing the atoms around this vacancy. Also relaxed: O2, 0.21 eV higher (its largest move is Si's 0.18 Å)."]}, "run_times": {"this_property": ["The learned potential PET-OMat, relaxations of a supercell with a vacancy (127 atoms, 2 defect positions): 3.7 min on 16 vCPUs (AMD EPYC).", "r²SCAN relaxation in a fixed cell, 3 runs (4 k-points): from 34 s (128 atoms, 5 steps) to 63 s (127 atoms, 6 steps) on 16 vCPUs, summing to 2.3 min.", "r²SCAN single point, 7 runs (127 atoms): from 40 s (2×2×2 k-mesh) to 2.5 min (4 k-points, spin-polarised) on 16 vCPUs, summing to 7.2 min.", "r²SCAN single point, 2 runs (32 atoms): 49 s (32 k-points) and 63 s (16 k-points) on 4 vCPUs.", "Together these used 3.7 vCPU-hours.", "Its runs, timed or not, include those on the perfect crystal, but not any shared ones behind its element's energy."]}}